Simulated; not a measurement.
{"formula": "TiCoNiCu", "space_group": "F-43m", "property": "altermagnetism and spin splitting", "method": {"name": "r²SCAN", "program": "dft", "known_error": "Its classing of a given order agreed with a second analysis for all 137 antiferromagnets in our tests, so it is as sure as the calculated order and structure."}, "notes": ["The remaining notes are on the crystal's structure and ground state.", "r²SCAN puts the magnetic metals Cr, Fe and Co too low in energy beside many of their compounds, so one that has been made can seem unstable, most of all where that element is among its competing phases.", "r²SCAN can give a metal moments that are too large, or that the real one lacks, and can choose the wrong order."], "caution": "The crystal's structure or ground state is in some doubt; see the notes after the results.", "values": {"is_altermagnet": false, "largest_spin_moment_within_a_sphere_μB": 1.3}, "structure": {"cell": {"a": 5.759}, "sites": [["Ti", "4a", 0, 0, 0], ["Co", "4c", 0.25, 0.25, 0.25], ["Ni", "4d", 0.75, 0.75, 0.75], ["Cu", "4b", 0.5, 0.5, 0.5]], "relaxed_in": "r²SCAN", "starting_structure": "a calculated one from the Alexandria database"}, "ground_state": {"method": "r²SCAN", "program": "dft", "energy_above_hull_meV_per_atom": 83, "magnetic_order": "antiferromagnetic"}, "notes_on_the_results": {"notes": ["In the calculated order, spins are opposed in 2/3 of the Co–Co pairs at 4.07 Å and in none at 5.76 Å. The real crystal's pattern can be another.", "It isn't an altermagnet, since a translation takes one spin's atoms to the other's, which makes the two spins' bands the same at every k-point. None of the orders that were searched is one.", "The remaining notes are on the crystal's structure and ground state.", "In its magnetic order, a distortion strains the crystal by up to 3.0%, which is averaged out in the structure that is given."]}}